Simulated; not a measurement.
{"formula": "La3Mg2Ag", "space_group": "Cmmm", "property": "orbital make-up of the electronic states", "method": {"name": "r²SCAN, with Löwdin's projections of the states", "program": "our DFT code", "known_error": "In our tests on 61 crystals, our DFT code and VASP agreed within 0.05 eV on a centre and 1 point on a share nine times in ten, but another choice of orbitals often changes a share by 10 to 60% of itself, and typically moves a centre by 0.1 eV, or by 0.3 for an early metal's d and 0.7 for a metal's p."}, "notes": ["Our DFT code projects the states on free atoms' orbitals, made orthogonal by Löwdin's method, and our own script averages over energy, so counts and shares are approximate.", "A shell's centre is the mean energy of the middle 80% of its filled states, over all its element's atoms, and its marks are the means around their 10% and 90% points. Its count includes its share of the bonds, so a formally empty shell has one too.", "Energies are from the Fermi level, and states are counted down to −12 eV, or −17 for La 5d. A shell may have gaps between its marks, so its centre is a mean and needn't be a level. Weight in a distant band can pull a mark far out, and the centre too.", "Densities of states are of both spins, and are converged to about 5%, except beside narrow peaks and in dips. Those at the Fermi level are averaged over about 0.1 eV, so beside a steep edge they take in its tail.", "The rest of the states lies in shells that aren't named, such as most elements' outer s, or in no orbital, as between the atoms. Most metals' empty p shells aren't projected on, so their neighbours' counts and shares take in part of that weight.", "The d shell of La is wide enough to take in part of the neighbours' states, so its weight in the filled states and at the Fermi level can be too high.", "The f shell of La is empty in the free atom, so its count is mixed in from other states, and its weight in the filled states and at the Fermi level depends much on the projection."], "caution": "The crystal's structure or ground state is in some doubt; see the notes after the results.", "values": {"filled_shells": {"La 5d": {"electrons_per_atom": 2.6, "centre_eV": -1.27, "lower_mark_eV": -3.2, "upper_mark_eV": -0.2}, "La 4f": {"electrons_per_atom": 0.1, "centre_eV": -0.85, "lower_mark_eV": -3.6, "upper_mark_eV": -0.2}, "Ag 4d": {"electrons_per_atom": 9.7, "centre_eV": -5.01, "lower_mark_eV": -5.2, "upper_mark_eV": -4.9}}, "states_at_the_fermi_level_per_eV_per_atom": 0.78, "mean_states_per_eV_per_atom_in_ranges_from_the_fermi_level": {"−1.5 to 0 eV": 0.83, "−0.3 to 0 eV": 0.83, "0 to 0.3 eV": 1.13, "0 to 1.5 eV": 1.25}, "shares_at_the_fermi_level_percent": {"La 5d": 77, "La 4f": 6, "Ag 4d": 2, "the rest": 15}, "states_at_the_fermi_level_per_eV_per_atom_of_its_element": {"La 5d": 1.21, "La 4f": 0.089, "Ag 4d": 0.096}}, "structure": {"cell": {"a": 5.555, "b": 16.626, "c": 3.913}, "sites": [["La", "2a", 0, 0, 0], ["La", "4i", 0, 0.3442, 0], ["Mg", "4j", 0, 0.178, 0.5], ["Ag", "2c", 0.5, 0, 0.5]], "relaxed_in": "r²SCAN", "starting_structure": "a calculated one from the Alexandria database"}, "ground_state": {"method": "r²SCAN", "program": "our DFT code", "energy_above_hull_meV_per_atom": 16, "magnetic_order": "none"}, "notes_on_the_results": {"notes": ["Within 1.5 eV of the Fermi level the density of states, per eV and atom and averaged over about 0.1 eV, is highest (3.08) at the upper end of that range. Within 1.5 eV of the Fermi level it is lowest (0.34) at the lower end of that range.", "The remaining notes are on the crystal's structure and ground state.", "Another structure of this formula, one from Alexandria in space group P4/mmm, lies 5 meV per atom below the crystal."]}, "run_times": {"this_property": ["Our DFT code, r²SCAN single point with density of states (6 atoms, 441 k-points, 2,873-point k-mesh for the density of states): 21 s on 16 vCPUs (AMD EPYC)."]}}